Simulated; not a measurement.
{"formula": "Cu2GeS3", "space_group": "Cc", "property": "band gap", "method": {"name": "HSE06, without phonons or spin–orbit coupling, but for the values that name the coupling", "program": "dft", "known_error": "In our tests on 80 compounds of Cu or Ag, HSE06 missed the measured gap by 0.35 eV on average, and was usually too narrow."}, "structure": {"cell": {"a": 6.423, "b": 11.212, "c": 6.443, "beta": 109.04}, "sites": [["Cu", "4a", 0, 0.0847, 0], ["Cu", "4a", 0.0039, 0.2523, 0.4994], ["Ge", "4a", 0.0199, 0.4125, 0.0187], ["S", "4a", 0.3793, 0.0823, 0.1329], ["S", "4a", 0.3806, 0.2471, 0.626], ["S", "4a", 0.3839, 0.4155, 0.1242]], "relaxed_in": "r²SCAN", "starting_structure": "a calculated one from the Materials Project"}, "values": {"band_gap_eV": 1.2, "gap_type": "direct", "valence_top_at": "Γ", "conduction_bottom_at": "Γ", "least_direct_gap_eV": 1.2, "band_gap_with_spin_orbit_eV": 1.19}, "measured": ["The measured band gap is 1.59 eV, at an unstated temperature, by exciton photoluminescence, on bulk crystals, taken here to be of the form with space group Cc (Aihara et al., Physica Status Solidi (b), 2017).", "A measured gap includes the effects of vibrations and of spin–orbit coupling, which usually narrow it, and an optical one is lower again by the exciton's binding. Where the gap is indirect, a value that isn't said to be direct or indirect may be the lowest direct gap.", "Measured: band gap 1.65 eV (powder, 295 K, quantum-efficiency edge).", "Measured: band gap 1.59 eV (exciton photoluminescence)."], "ground_state": {"method": "r²SCAN", "program": "dft", "energy_above_hull_meV_per_atom": 9, "band_gap_eV": 0.43, "magnetic_order": "none"}, "notes_on_the_results": {"notes": ["The gap with spin–orbit coupling is HSE06's, less the 0.01 eV that the coupling takes from the gap in r²SCAN on this structure."]}, "run_times": {"this_property": ["HSE06 single point with band energies (12 atoms, 80 k-points, bands at 3 k-points): 2.2 min on 16 vCPUs (AMD EPYC).", "r²SCAN+SOC single point with band energies (12 atoms, 80 k-points, with a search for the band edges): 6.3 min on 16 vCPUs (AMD EPYC).", "Together these used 2.3 vCPU-hours.", "Of these, the runs added for a study of the band edges with spin–orbit coupling used 1.7 vCPU-hours."]}}